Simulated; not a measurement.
{"material": "R-3m Ti₅Al₂C₃(0001) on P4/nmm ZrSiS(001)", "family": "joints between two conductors", "design": {"substrate": "ZrSiS", "film": "Ti5Al2C3", "fit": 1}, "method": "One abrupt interface between two stoichiometric slabs in vacuum, at 0 K, with the film strained to the substrate. Indices are on the axes of each space group's standard setting. Each crystal was relaxed beforehand in r²SCAN+rVV10 in VASP. The learned potential PET-MAD ranked its faces and endings, and with D3 chose the arrangement, and but for magnetic metals and some other magnets set the film's thinning and inner displacements and each slab's far face, which DFT holds as they are. r²SCAN+rVV10 in our DFT code (PAW, 480 eV, dipole correction) relaxed up to 6 Å on each side of the interface, and the same atoms of each slab alone, for up to three pairs of endings. The values are those of the pair with the highest work of separation less the cost of its two cuts, which is the potential's less what the bare slabs gain in DFT.", "check_against_measurements": {"summary": "The works were compared with published values for 30 pairs. The 6 pairs of solid elements, whose values rest on estimated surface energies, were 0.27 J/m² off (root mean square), but the 24 of a metal on a carbide, nitride or boride, mostly measured as liquid drops and then raised by 28% (the median by which the solid metals' calculated surface energies exceed their liquids' measured surface tensions), were 1.3 J/m² too high on average, and their differences hardly beat predicting none (1.15 against 1.26 J/m²). The work functions of 41 faces, nearly all of elements, were 0.31 eV off, and 0.11 eV too low on average. Works between other compounds, and the distance, are unchecked. About a fifth of the library was added after this comparison: most of its magnets, ordered alloys and semimetals, every crystal of over 24 atoms, and those with Pr, Nd or a noble gas.", "properties": {"work of separation": {"bar": "missed, with an error in a change of 1.18 J/m², against a bar of 0.45 and 1.44 for predicting no change", "least_change_taken_as_resolved": "1.45 J/m²"}, "contact potential": {"bar": "missed, with an error in a change of 0.41 eV, against a bar of 0.30 and 0.82 for predicting no change", "least_change_taken_as_resolved": "0.45 eV"}}}, "warnings": ["Nothing tests whether the two crystals would react, or whether this interface could be grown. Other faces, endings or oxygen contents can give very different values."], "caution": "Some of these results are doubtful; see the notes after them.", "substrate": {"formula": "ZrSiS", "space_group": "P4/nmm", "lattice_lengths_A": [3.544, 3.544, 8.116], "face": "(001)", "cells_in_the_ending": 1, "outer_planes_before_relaxing": "S, Zr at 0.9 Å", "bare_work_function_eV": 4.8}, "film": {"formula": "Ti5Al2C3", "space_group": "R-3m", "lattice_lengths_A": [3.061, 3.061, 48.44], "face": "(0001)", "cells_in_the_ending": 1, "outer_planes_before_relaxing": "Ti, C at 1.1 Å, Ti at 2.4 Å", "note": "The lattice lengths are the unstrained crystal's, and the bare levels the strained film's.", "bare_work_function_eV": 4.76}, "fit": "15 cells of Ti₅Al₂C₃(0001) on 10 of ZrSiS(001), with [5-720] along [130], in 125.6 Å² and 270 atoms; the film is strained by +3.5% and −0.4% in the plane and −0.8% along its normal", "values": {"work_of_separation_J_per_m2": 2.91, "shortest_distance_across_A": 2.33, "contact_potential_eV": -0.04}, "standard_errors": {}, "definitions": {"work_of_separation_J_per_m2": "The energy to part the interface into two relaxed slabs, with the film still strained.", "shortest_distance_across_A": "The shortest distance between an atom of the substrate and one of the film.", "contact_potential_eV": "The film's work function less the substrate's, on the bare faces that join."}, "search": ["the learned potential PET-MAD, with D3's dispersion, relaxed 30 placings of 3 pairs of endings, and has a work of separation of 3.26 J/m² for this one", "ZrSiS ends, before relaxing and in one cell of its face, in S, Zr at 0.9 Å", "Ti₅Al₂C₃ ends, before relaxing and in one cell of its face, in Ti, C at 1.1 Å, Ti at 2.4 Å"], "other_endings": [], "bonding": "shortest distance across 2.33 Å (Ti–S, the film's atom first); contacts within 1.17 times their covalent radii and 0.7 Å of both atoms' shortest: Ti–S 18.3 per nm² at 2.33–3.02 Å, Ti–Zr 1.6 per nm² at 3.24–3.29 Å", "structure": {"cell_A": [[3.544, 10.631, 0.0], [-10.631, 3.544, 0.0], [0.0, 0.0, 43.2]], "symbols": "S Zr Si Si Zr S S Zr Si Si Zr S S Zr Si Si Zr S S Zr Si Si Zr S S Zr Si Si Zr S S Zr Si Si Zr S S Zr Si Si Zr S S Zr Si Si Zr S S Zr Si Si Zr S S Zr Si Si Zr S S Zr Si Si Zr S S Zr Si Si Zr S S Zr Si Si Zr S S Zr Si Si Zr S S Zr Si Si Zr S S Zr Si Si Zr S S Zr Si Si Zr S S Zr Si Si Zr S S Zr Si Si Zr S S Zr Si Si Zr S Al Ti C Ti Al Ti C Ti C Ti Al Ti C Ti Al Ti C Ti C Ti Al Ti C Ti Al Ti C Ti C Ti Al Ti C Ti Al Ti C Ti C Ti Al Ti C Ti Al Ti C Ti C Ti Al Ti C Ti Al Ti C Ti C Ti Al Ti C Ti Al Ti C Ti C Ti Al Ti C Ti Al Ti C Ti C Ti Al Ti C Ti Al Ti C Ti C Ti Al Ti C Ti Al Ti C Ti C Ti Al Ti C Ti Al Ti C Ti C Ti Al Ti C Ti Al Ti C Ti C Ti Al Ti C Ti Al Ti C Ti C Ti Al Ti C Ti Al Ti C Ti C Ti Al Ti C Ti Al Ti C Ti C Ti", "substrate_atoms": 120, "positions_from_the_learned_potential_A": [[-5.31, 3.55, 6.57], [-7.09, 5.32, 7.52], [-7.09, 3.54, 9.69], [-5.32, 5.32, 9.69], [-5.32, 3.54, 11.85], [-7.09, 5.32, 12.73], [-5.32, 3.54, 14.71], [-7.09, 5.32, 15.6], [-7.09, 3.54, 17.75], [-5.3, 5.31, 17.76], [-5.31, 3.54, 19.89], [-7.04, 5.31, 20.75], [-5.31, 7.09, 6.57], [-7.09, 8.86, 7.52], [-7.09, 7.09, 9.69], [-5.32, 8.86, 9.69], [-5.32, 7.09, 11.85], [-7.09, 8.86, 12.73], [-5.32, 7.09, 14.71], [-7.09, 8.86, 15.6], [-7.08, 7.09, 17.76], [-5.32, 8.85, 17.78], [-5.27, 7.06, 19.9], [-7.15, 8.76, 21.04], [-5.31, 10.63, 6.57], [-7.09, 12.41, 7.52], [-7.09, 10.63, 9.69], [-5.32, 12.4, 9.69], [-5.32, 10.63, 11.85], [-7.09, 12.4, 12.73], [-5.32, 10.63, 14.71], [-7.09, 12.4, 15.6], [-7.1, 10.63, 17.78], [-5.33, 12.4, 17.77], [-5.37, 10.61, 19.93], [-7.13, 12.46, 20.98], [-1.77, 3.55, 6.57], [-3.54, 5.32, 7.52], [-3.55, 3.54, 9.69], [-1.77, 5.32, 9.69], [-1.77, 3.54, 11.85], [-3.54, 5.32, 12.73], [-1.77, 3.54, 14.71], [-3.54, 5.32, 15.6], [-3.54, 3.55, 17.75], [-1.76, 5.33, 17.77], [-1.76, 3.52, 19.88], [-3.38, 5.34, 20.97], [-1.77, 7.09, 6.57], [-3.54, 8.86, 7.52], [-3.55, 7.09, 9.69], [-1.77, 8.86, 9.69], [-1.77, 7.09, 11.85], [-3.54, 8.86, 12.73], [-1.77, 7.09, 14.71], [-3.54, 8.86, 15.6], [-3.53, 7.09, 17.78], [-1.77, 8.87, 17.77], [-1.72, 7.12, 19.93], [-3.58, 8.84, 20.95], [-1.77, 10.63, 6.57], [-3.54, 12.41, 7.52], [-3.55, 10.63, 9.69], [-1.77, 12.4, 9.69], [-1.77, 10.63, 11.85], [-3.54, 12.4, 12.73], [-1.77, 10.63, 14.71], [-3.54, 12.4, 15.6], [-3.57, 10.63, 17.78], [-1.79, 12.4, 17.76], [-1.83, 10.65, 19.9], [-3.66, 12.4, 20.92], [-8.86, 3.55, 6.57], [0.0, 1.77, 7.52], [-0.0, 0.0, 9.69], [-8.86, 5.32, 9.69], [-8.86, 3.54, 11.85], [-0.0, 1.77, 12.73], [-8.86, 3.54, 14.71], [-0.0, 1.77, 15.6], [3.54, 10.63, 17.74], [-8.85, 5.31, 17.73], [-8.86, 3.57, 19.87], [0.0, 1.77, 20.66], [-8.86, 7.09, 6.57], [0.0, 5.32, 7.52], [-0.0, 3.54, 9.69], [-8.86, 8.86, 9.69], [-8.86, 7.09, 11.85], [-0.0, 5.32, 12.73], [-8.86, 7.09, 14.71], [-0.0, 5.32, 15.6], [0.0, 3.55, 17.74], [-8.86, 8.86, 17.77], [-8.85, 7.04, 19.87], [0.06, 5.29, 21.03], [1.77, 7.09, 6.57], [0.0, 8.86, 7.52], [-0.0, 7.09, 9.69], [1.77, 8.86, 9.69], [1.77, 7.09, 11.85], [-0.0, 8.86, 12.73], [1.77, 7.09, 14.71], [-0.0, 8.86, 15.6], [0.01, 7.09, 17.78], [1.77, 8.86, 17.77], [1.77, 7.09, 19.94], [0.03, 8.95, 20.99], [1.77, 10.63, 6.57], [-3.54, 1.77, 7.52], [-0.0, 10.63, 9.69], [-1.77, 1.77, 9.69], [1.77, 10.63, 11.85], [-3.54, 1.77, 12.73], [1.77, 10.63, 14.71], [-3.54, 1.77, 15.6], [-0.02, 10.63, 17.76], [-1.78, 1.77, 17.73], [1.76, 10.67, 19.86], [-3.58, 1.77, 20.74], [-1.31, 6.4, 36.63], [-1.26, 8.21, 34.42], [0.23, 7.18, 33.27], [-1.34, 6.39, 32.14], [-1.27, 8.2, 29.9], [-1.35, 6.39, 27.63], [0.24, 7.18, 26.58], [-1.26, 8.18, 25.29], [-1.36, 6.41, 23.98], [0.21, 7.19, 22.89], [1.76, 6.17, 36.63], [1.81, 7.97, 34.42], [-7.33, 10.49, 33.27], [1.73, 6.16, 32.14], [1.8, 7.96, 29.9], [1.72, 6.16, 27.63], [-7.32, 10.49, 26.58], [1.82, 7.95, 25.28], [1.74, 6.2, 23.97], [-7.28, 10.53, 22.9], [-5.8, 9.48, 36.63], [-5.75, 11.28, 34.42], [-4.25, 10.25, 33.27], [-5.83, 9.46, 32.14], [-5.76, 11.27, 29.9], [-5.84, 9.46, 27.63], [-4.25, 10.25, 26.58], [-5.74, 11.27, 25.28], [-5.79, 9.51, 23.98], [-4.16, 10.3, 22.93], [-2.97, 3.81, 36.63], [-2.91, 5.61, 34.42], [-1.42, 4.58, 33.27], [-3.0, 3.79, 32.14], [-2.93, 5.6, 29.9], [-3.0, 3.79, 27.63], [-1.42, 4.59, 26.57], [-2.92, 5.61, 25.3], [-3.02, 3.81, 24.01], [-1.47, 4.66, 22.93], [0.1, 3.57, 36.63], [0.16, 5.37, 34.42], [-8.98, 7.89, 33.27], [0.08, 3.56, 32.14], [0.14, 5.36, 29.9], [0.07, 3.56, 27.63], [-8.98, 7.9, 26.57], [0.15, 5.38, 25.28], [0.06, 3.59, 23.95], [-8.98, 8.0, 22.93], [-7.46, 6.88, 36.63], [-7.4, 8.68, 34.42], [-5.91, 7.65, 33.27], [-7.48, 6.87, 32.14], [-7.42, 8.67, 29.9], [-7.49, 6.86, 27.63], [-5.91, 7.66, 26.57], [-7.41, 8.7, 25.29], [-7.51, 6.89, 23.98], [-5.94, 7.73, 23.0], [-4.39, 6.64, 36.63], [-4.33, 8.44, 34.42], [-2.84, 7.42, 33.27], [-4.41, 6.63, 32.14], [-4.35, 8.44, 29.9], [-4.42, 6.63, 27.63], [-2.84, 7.42, 26.58], [-4.33, 8.45, 25.29], [-4.45, 6.65, 24.01], [-2.91, 7.41, 22.93], [-1.08, 11.84, 36.63], [-4.57, 3.01, 34.42], [-3.07, 1.98, 33.27], [-1.11, 11.83, 32.14], [-4.58, 3.0, 29.9], [-1.11, 11.83, 27.63], [-3.07, 1.98, 26.57], [-4.57, 3.01, 25.32], [-1.07, 11.8, 24.02], [-3.04, 1.98, 23.02], [-1.55, 0.97, 36.63], [-1.49, 2.77, 34.42], [-0.0, 1.75, 33.27], [-1.58, 0.96, 32.14], [-1.51, 2.77, 29.9], [-1.58, 0.96, 27.63], [-0.0, 1.75, 26.57], [-1.5, 2.79, 25.3], [-1.56, 0.91, 23.98], [0.01, 1.75, 22.99], [-9.11, 4.28, 36.63], [-9.05, 6.08, 34.42], [-7.56, 5.06, 33.27], [-9.14, 4.27, 32.14], [-9.07, 6.07, 29.9], [-9.14, 4.27, 27.63], [-7.57, 5.06, 26.58], [-9.07, 6.11, 25.3], [-9.15, 4.24, 24.0], [-7.58, 5.06, 23.03], [-6.04, 4.04, 36.63], [-5.98, 5.84, 34.42], [-4.49, 4.82, 33.27], [-6.07, 4.03, 32.14], [-6.0, 5.84, 29.9], [-6.07, 4.03, 27.63], [-4.49, 4.82, 26.58], [-6.0, 5.86, 25.32], [-6.1, 4.03, 24.03], [-4.53, 4.84, 23.03], [0.34, 9.0, 36.63], [0.4, 10.81, 34.42], [1.89, 9.78, 33.27], [0.31, 8.99, 32.14], [0.38, 10.8, 29.9], [0.31, 8.99, 27.63], [1.89, 9.77, 26.58], [0.42, 10.79, 25.31], [0.34, 8.96, 24.06], [1.91, 9.69, 22.94], [-7.22, 12.31, 36.63], [3.47, 10.57, 34.42], [-5.67, 13.09, 33.27], [-7.25, 12.3, 32.14], [3.45, 10.56, 29.9], [-7.25, 12.3, 27.63], [-5.67, 13.09, 26.58], [3.47, 10.55, 25.29], [-7.22, 12.3, 24.05], [-5.62, 13.03, 22.94], [-4.15, 12.07, 36.63], [-7.64, 3.25, 34.42], [-6.14, 2.22, 33.27], [-4.18, 12.06, 32.14], [-7.65, 3.24, 29.9], [-4.18, 12.06, 27.63], [-6.14, 2.22, 26.58], [-7.65, 3.24, 25.31], [-4.14, 12.07, 24.05], [-6.09, 2.2, 23.02], [-2.73, 9.24, 36.63], [-2.68, 11.04, 34.42], [-1.18, 10.02, 33.27], [-2.76, 9.23, 32.14], [-2.69, 11.04, 29.9], [-2.76, 9.23, 27.63], [-1.18, 10.01, 26.58], [-2.66, 11.02, 25.31], [-2.73, 9.21, 24.01], [-1.12, 9.97, 23.01]], "relaxed_positions_A": [[-5.31, 3.55, 6.57], [-7.09, 5.32, 7.52], [-7.09, 3.54, 9.69], [-5.32, 5.32, 9.69], [-5.32, 3.54, 11.85], [-7.09, 5.32, 12.73], [-5.32, 3.54, 14.71], [-7.09, 5.32, 15.6], [-7.08, 3.54, 17.77], [-5.3, 5.31, 17.78], [-5.3, 3.54, 19.91], [-7.03, 5.3, 20.8], [-5.31, 7.09, 6.57], [-7.09, 8.86, 7.52], [-7.09, 7.09, 9.69], [-5.32, 8.86, 9.69], [-5.32, 7.09, 11.85], [-7.09, 8.86, 12.73], [-5.32, 7.09, 14.71], [-7.09, 8.86, 15.6], [-7.07, 7.09, 17.78], [-5.32, 8.85, 17.8], [-5.27, 7.05, 19.93], [-7.13, 8.75, 21.09], [-5.31, 10.63, 6.57], [-7.09, 12.41, 7.52], [-7.09, 10.63, 9.69], [-5.32, 12.4, 9.69], [-5.32, 10.63, 11.85], [-7.09, 12.4, 12.73], [-5.32, 10.63, 14.71], [-7.09, 12.4, 15.6], [-7.1, 10.63, 17.81], [-5.33, 12.4, 17.79], [-5.38, 10.63, 19.97], [-7.15, 12.5, 21.03], [-1.77, 3.55, 6.57], [-3.54, 5.32, 7.52], [-3.55, 3.54, 9.69], [-1.77, 5.32, 9.69], [-1.77, 3.54, 11.85], [-3.54, 5.32, 12.73], [-1.77, 3.54, 14.71], [-3.54, 5.32, 15.6], [-3.54, 3.55, 17.77], [-1.76, 5.32, 17.8], [-1.75, 3.5, 19.91], [-3.36, 5.31, 21.02], [-1.77, 7.09, 6.57], [-3.54, 8.86, 7.52], [-3.55, 7.09, 9.69], [-1.77, 8.86, 9.69], [-1.77, 7.09, 11.85], [-3.54, 8.86, 12.73], [-1.77, 7.09, 14.71], [-3.54, 8.86, 15.6], [-3.52, 7.09, 17.8], [-1.78, 8.86, 17.79], [-1.72, 7.12, 19.97], [-3.59, 8.84, 21.02], [-1.77, 10.63, 6.57], [-3.54, 12.41, 7.52], [-3.55, 10.63, 9.69], [-1.77, 12.4, 9.69], [-1.77, 10.63, 11.85], [-3.54, 12.4, 12.73], [-1.77, 10.63, 14.71], [-3.54, 12.4, 15.6], [-3.57, 10.63, 17.8], [-1.79, 12.4, 17.77], [-1.84, 10.66, 19.92], [-3.66, 12.43, 20.96], [-8.86, 3.55, 6.57], [0.0, 1.77, 7.52], [-0.0, 0.0, 9.69], [-8.86, 5.32, 9.69], [-8.86, 3.54, 11.85], [0.0, 1.77, 12.73], [-8.86, 3.54, 14.71], [0.0, 1.77, 15.6], [3.54, 10.62, 17.76], [-8.85, 5.31, 17.74], [-8.86, 3.58, 19.88], [-0.0, 1.75, 20.71], [-8.86, 7.09, 6.57], [0.0, 5.32, 7.52], [-0.0, 3.54, 9.69], [-8.86, 8.86, 9.69], [-8.86, 7.09, 11.85], [0.0, 5.32, 12.73], [-8.86, 7.09, 14.71], [0.0, 5.32, 15.6], [0.01, 3.55, 17.77], [-8.85, 8.86, 17.8], [-8.85, 7.02, 19.91], [0.08, 5.26, 21.08], [1.77, 7.09, 6.57], [0.0, 8.86, 7.52], [-0.0, 7.09, 9.69], [1.77, 8.86, 9.69], [1.77, 7.09, 11.85], [0.0, 8.86, 12.73], [1.77, 7.09, 14.71], [0.0, 8.86, 15.6], [0.01, 7.09, 17.81], [1.76, 8.86, 17.79], [1.77, 7.11, 19.99], [-0.0, 8.97, 21.03], [1.77, 10.63, 6.57], [-3.54, 1.77, 7.52], [-0.0, 10.63, 9.69], [-1.77, 1.77, 9.69], [1.77, 10.63, 11.85], [-3.54, 1.77, 12.73], [1.77, 10.63, 14.71], [-3.54, 1.77, 15.6], [-0.02, 10.63, 17.77], [-1.78, 1.78, 17.74], [1.75, 10.67, 19.87], [-3.58, 1.76, 20.78], [-1.31, 6.41, 36.7], [-1.25, 8.21, 34.49], [0.24, 7.19, 33.35], [-1.34, 6.4, 32.21], [-1.27, 8.21, 29.98], [-1.34, 6.4, 27.7], [0.24, 7.19, 26.64], [-1.27, 8.19, 25.36], [-1.37, 6.41, 24.06], [0.21, 7.19, 22.97], [1.76, 6.18, 36.7], [1.82, 7.98, 34.49], [-7.32, 10.5, 33.35], [1.73, 6.16, 32.21], [1.8, 7.97, 29.98], [1.73, 6.16, 27.7], [-7.32, 10.5, 26.64], [1.81, 7.96, 25.34], [1.74, 6.19, 24.05], [-7.28, 10.53, 22.97], [-5.8, 9.48, 36.7], [-5.74, 11.29, 34.49], [-4.25, 10.26, 33.35], [-5.83, 9.47, 32.21], [-5.76, 11.28, 29.98], [-5.83, 9.47, 27.7], [-4.25, 10.26, 26.65], [-5.74, 11.28, 25.35], [-5.8, 9.5, 24.06], [-4.17, 10.29, 23.02], [-2.96, 3.81, 36.7], [-2.91, 5.62, 34.49], [-1.42, 4.59, 33.35], [-2.99, 3.8, 32.21], [-2.92, 5.61, 29.98], [-3.0, 3.8, 27.7], [-1.42, 4.59, 26.63], [-2.93, 5.62, 25.37], [-3.02, 3.82, 24.06], [-1.47, 4.66, 23.0], [0.11, 3.58, 36.7], [0.16, 5.38, 34.49], [-8.98, 7.9, 33.35], [0.08, 3.56, 32.21], [0.15, 5.37, 29.98], [0.07, 3.56, 27.7], [-8.98, 7.9, 26.63], [0.15, 5.39, 25.35], [0.06, 3.6, 24.03], [-8.99, 8.0, 23.0], [-7.45, 6.88, 36.7], [-7.4, 8.69, 34.49], [-5.9, 7.66, 33.35], [-7.48, 6.87, 32.21], [-7.41, 8.68, 29.98], [-7.49, 6.87, 27.7], [-5.91, 7.67, 26.64], [-7.4, 8.71, 25.36], [-7.51, 6.9, 24.05], [-5.92, 7.72, 23.06], [-4.38, 6.65, 36.7], [-4.33, 8.45, 34.49], [-2.83, 7.42, 33.35], [-4.41, 6.64, 32.21], [-4.34, 8.44, 29.98], [-4.41, 6.63, 27.7], [-2.84, 7.43, 26.65], [-4.33, 8.45, 25.37], [-4.44, 6.64, 24.09], [-2.9, 7.41, 23.01], [-1.07, 11.85, 36.7], [-4.56, 3.02, 34.49], [-3.07, 1.99, 33.35], [-1.1, 11.83, 32.21], [-4.58, 3.01, 29.98], [-1.11, 11.83, 27.7], [-3.06, 1.99, 26.63], [-4.57, 3.02, 25.38], [-1.07, 11.8, 24.07], [-3.05, 2.0, 23.06], [-1.55, 0.98, 36.7], [-1.49, 2.78, 34.49], [0.0, 1.75, 33.35], [-1.57, 0.97, 32.21], [-1.51, 2.77, 29.98], [-1.58, 0.96, 27.7], [-0.0, 1.76, 26.63], [-1.5, 2.79, 25.36], [-1.56, 0.92, 24.04], [0.0, 1.77, 23.04], [-9.11, 4.29, 36.7], [-9.05, 6.09, 34.49], [-7.56, 5.06, 33.35], [-9.13, 4.27, 32.21], [-9.07, 6.08, 29.98], [-9.14, 4.27, 27.7], [-7.57, 5.07, 26.64], [-9.07, 6.11, 25.36], [-9.16, 4.25, 24.05], [-7.59, 5.06, 23.06], [-6.04, 4.05, 36.7], [-5.98, 5.85, 34.49], [-4.49, 4.83, 33.35], [-6.06, 4.04, 32.21], [-6.0, 5.84, 29.98], [-6.07, 4.04, 27.7], [-4.49, 4.83, 26.64], [-6.0, 5.86, 25.37], [-6.1, 4.03, 24.08], [-4.54, 4.85, 23.07], [0.34, 9.01, 36.7], [0.4, 10.81, 34.49], [1.89, 9.79, 33.35], [0.32, 9.0, 32.21], [0.38, 10.81, 29.98], [0.31, 9.0, 27.7], [1.9, 9.79, 26.65], [0.41, 10.8, 25.37], [0.33, 8.97, 24.12], [1.9, 9.69, 23.01], [-7.22, 12.32, 36.7], [3.47, 10.58, 34.49], [-5.67, 13.09, 33.35], [-7.24, 12.31, 32.21], [3.46, 10.57, 29.98], [-7.25, 12.3, 27.7], [-5.67, 13.09, 26.65], [3.47, 10.56, 25.35], [-7.23, 12.3, 24.11], [-5.63, 13.03, 23.01], [-4.15, 12.08, 36.7], [-7.63, 3.25, 34.49], [-6.14, 2.23, 33.35], [-4.17, 12.07, 32.21], [-7.65, 3.25, 29.98], [-4.18, 12.07, 27.7], [-6.14, 2.23, 26.64], [-7.64, 3.24, 25.37], [-4.14, 12.06, 24.11], [-6.1, 2.19, 23.06], [-2.73, 9.25, 36.7], [-2.67, 11.05, 34.49], [-1.18, 10.02, 33.35], [-2.76, 9.23, 32.21], [-2.69, 11.04, 29.98], [-2.76, 9.23, 27.7], [-1.17, 10.02, 26.65], [-2.66, 11.03, 25.38], [-2.74, 9.22, 24.08], [-1.14, 9.98, 23.06]], "largest_force_eV_per_A": 0.045}, "notes_on_the_results": {"warnings": ["ZrSiS has few states at its Fermi level, which its faces, strain or doping can therefore move, and it's calculated without spin–orbit coupling."]}, "run_times": ["structure search with the learned potential PET-MAD and D3 (270 atoms): 230 s on 16 vCPUs (AMD EPYC).", "r²SCAN+rVV10 relaxation of a slab in our DFT code, 3 runs (120 to 270 atoms): 109 to 540 s each on 16 vCPUs (AMD EPYC, Intel Xeon).", "r²SCAN+rVV10 single point of a slab in our DFT code (270 atoms): 367 s on 60 vCPUs (AMD EPYC).", "r²SCAN+rVV10 single point of a slab in our DFT code, 2 runs (120 to 150 atoms): 145 to 254 s each on 16 vCPUs (AMD EPYC, Intel Xeon)."]}